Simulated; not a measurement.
{"formula": "SrFeGa3", "space_group": "Pm-3m", "property": "core-level shift in X-ray photoemission", "of": {"line": "Fe 2p", "reference": "LaFePO, in space group 129"}, "method": {"name": "r²SCAN without spin–orbit coupling, with a core electron lifted to the Fermi level on one atom in a supercell of 40 atoms, and the valence electrons relaxed (ΔSCF). Our own script subtracts the reference crystal's result", "program": "VASP 6.6.1", "known_error": "Our only tests on magnets were ten lines of Fe, Co, Ni, NiO, Co₃Sn₂S₂, CuBi₂O₄ and VN (to which r²SCAN gives moments), of which divalent Cu's lay 1.5 eV below the measured one, and the others from 0.7 below to 0.4 above, while in ionic oxides without moments most lines were about 1 eV too high."}, "notes": ["A positive shift is a higher binding energy than the reference's. The initial-state part is from the level's depth in the ground state, and the screening part is positive where the hole is screened less well than in the reference. Satellites, vibrations and surfaces are left out.", "The level's depth is from the crystal's own cell, and the screening part from two runs of the supercell with the same settings, with the hole and without. There the hole's atom is a species of its own, and the others may have softer PAW files.", "The reference was calculated at its structure as relaxed in r²SCAN.", "The remaining notes are on the crystal's structure and ground state.", "r²SCAN puts the magnetic metals Cr, Fe and Co too low in energy beside many of their compounds, so one that has been made can seem unstable, most of all where that element is among its competing phases.", "r²SCAN can give a metal moments that are too large, or that the real one lacks, and can choose the wrong order."], "caution": "Some of these results are doubtful; see the notes after them.", "structure": {"cell": {"a": 4.655}, "sites": [["Sr", "1a", 0, 0, 0], ["Fe", "1b", 0.5, 0.5, 0.5], ["Ga", "3c", 0, 0.5, 0.5]], "relaxed_in": "r²SCAN", "starting_structure": "a calculated one from the Alexandria database"}, "values": {"binding_energy_shift_eV": null, "counted_from": "the Fermi level", "reference_counted_from": "the Fermi level"}, "ground_state": {"method": "r²SCAN", "program": "our DFT code", "energy_above_hull_meV_per_atom": 154, "magnetic_order": "antiferromagnetic"}, "notes_on_the_results": {"notes": ["Without any hole, VASP's electrons ended with other moments or a much narrower gap, and so not in the crystal's own state. These numbers are that other state's, and aren't counted as this crystal's values.", "These are the figures that aren't counted. Fe: 707.20 eV, which is 0.40 higher than in LaFePO: +0.78 from the level's depth in the ground state, and −0.39 from the screening of the hole.", "The spins were started in the crystal's antiferromagnetic order. The reference, LaFePO, is calculated with no moments allowed, so any shift includes what the moments themselves do. The calculated moment on Fe, if it is real, would split the line into a multiplet. That is left out, since the level is averaged over both spins, so a spectrum's tallest peak may lie elsewhere. The hole changes its atom's valence moment from 0.2 to 0.9 μB. A real line then has satellites, and this is the energy of its best screened part."]}, "run_times": {"this_property": ["VASP, r²SCAN ground state with its core levels, 2 runs: 7.8 min (10 atoms, 432 k-points, spin-polarised) and 13 min (8 atoms, 648 k-points) on 16 vCPUs.", "VASP, r²SCAN ΔSCF core-level binding energy from a ground state and a core-hole run, 2 runs: 13 min (40 atoms, 32 k-points, spin-polarised) and 51 min (64 atoms, 3×3×3 k-mesh) on 16 vCPUs.", "Together these used 23 vCPU-hours.", "Its runs, timed or not, include those on its reference."]}}